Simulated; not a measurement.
{"formula": "Zr2CoP", "space_group": "P2_1/m", "property": "Bader charges", "method": {"name": "r²SCAN, with Bader's analysis of the density", "program": "our DFT code", "known_error": "In our tests on over 100 crystals, our DFT code's and VASP's mean charges of an element differed by 0.01 e in the median, and by about 0.3 e at most, in perchlorates, where our DFT code's match a calculation with all the electrons."}, "notes": ["A Bader charge is not an oxidation state: in a salt it's usually smaller, and in an alloy it also counts how the atoms share the space.", "Our own script averages the atoms' charges, and gives any maximum of the density on a bond between two like atoms of a non-metal or metalloid to those atoms.", "Electrons between the atoms, as in an electride, count as an atom's unless the density has a maximum there.", "The remaining notes are on the crystal's structure and ground state.", "r²SCAN puts the magnetic metals Cr, Fe and Co too low in energy beside many of their compounds, so one that has been made can seem unstable, most of all where that element is among its competing phases."], "caution": "The crystal's structure or ground state is in some doubt; see the notes after the results.", "structure": {"cell": {"a": 5.245, "b": 3.633, "c": 7.455, "beta": 109.99}, "sites": [["Zr", "2e", 0.2051, 0.25, 0.4199], ["Zr", "2e", 0.7247, 0.25, 0.936], ["Co", "2e", 0.1414, 0.25, 0.7888], ["P", "2e", 0.6408, 0.25, 0.2887]], "relaxed_in": "r²SCAN", "starting_structure": "a calculated one from the Materials Project"}, "values": {"mean_charges_e": {"Zr": 1.48, "Co": -1.33, "P": -1.64}, "mean_basin_volumes_Å3": {"Zr": 14.5, "Co": 17.6, "P": 20.2}}, "ground_state": {"method": "r²SCAN", "program": "our DFT code", "energy_above_hull_meV_per_atom": 12, "magnetic_order": "antiferromagnetic"}, "notes_on_the_results": {"notes": ["The remaining notes are on the crystal's structure and ground state.", "DFT often gives a metal weak moments that the real one lacks, so this one's may not be real."]}, "run_times": {"this_property": ["Our DFT code, r²SCAN single point with Bader charges (16 atoms, 384 k-points, spin-polarised): 3.7 min on 16 vCPUs (Intel Xeon)."]}}